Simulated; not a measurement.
{"film": "amorphous In–Zn oxide (In:Zn = 1:3)", "defect": "one H in an oxygen vacancy", "series": "Single H atoms in oxygen vacancies in amorphous In–Zn oxide (In:Zn = 1:3), from site to site", "method": "Plane-wave PAW DFT in our DFT code, at the one k-point (¼, ¼, ¼) and at the film's own fixed lattice. r²SCAN found the structures, with the middle of a smooth cutoff at 330 eV in the searches and then at 540 eV. HSE06, DD-PBE0 and HISS are single points at those structures, at 510 eV. DD-PBE0 has 1/ε∞ = 0.252 of exact exchange, by the film's calculated ε∞, and HISS is a double range-separated hybrid. An even number of electrons was relaxed without spin, and then tested for a lower magnetic state in r²SCAN, but in the hybrids only at saddles with a narrow gap. \"HSE06, relaxed\" is no single point, but has each structure converged again in HSE06. At each charge DFT relaxed starting structures about the site, and for a full shell that stayed there a learned potential proposed more. The lowest form at the site was taken, which needn't be the lowest in the cell. Where hops were searched, it then settled, step by step, into any lower minimum that it reaches with its electrons kept, either over less than 0.2 eV or, if that minimum is no hop away, by a way no higher than its lowest hop. Values are for the settled form unless they say otherwise. Only forms with the H on metal were searched, and a hydroxyl beside trapped electrons may lie lower. Further electrons count as the defect's if a metal within 4.2 Å of the H has a good share of them, so their trap may be a new bond beside it. Some starts at −1 moved metals or an O by 1 to 3 Å to make room for one, and how fast such a form arises is unknown. The learned potential followed up only the first round of those starts, and only where that gave a new or lower form. A formation energy has the Fermi level at the conduction edge, counts O from ½O₂ and H from ½H₂ at rest, and has Kumagai and Oba's correction for a charge's images. A level (q/q′) is the Fermi level at which those charges tie. Levels are counted from the same method's conduction edge in the perfect cell, with its atoms at rest, so a negative one is in the gap and a positive one in the band. That edge is at Γ, from a 2×2×2 mesh. Electrons that spread over more than a quarter of the atoms are the band's, and give no value. Atoms' shares and charges, lengths and harmonic wavenumbers are r²SCAN's. A free energy adds the ideal gas and three modes for each atom that comes or goes, and no other change in the film's vibrations or edges. To see whether the glass itself had relaxed, each full shell's form was undone, with any missing O put back in the best of up to 25 holes. A form one hop away wasn't, and may include such a gain. It's the end of one of the lowest few hops, and others may end lower. In, Ga and Zn count as bonded to O within 2.65, 2.35 and 2.5 Å, and to H within 2.45, 2.2 and 2.25. A bond to O is broken or made if it passes that by 0.15 Å on both sides. Coordinates are in Å from the O, the vacant site, the H or the middle of two H.", "film's_making": "The film is modelled by 7 cubic, periodic and stoichiometric cells of 153 atoms, with no surface and no hydrogen of their own. A learned potential cooled each from a melt, at 30 K/ps from 1,900 to 700 K, at no pressure. Most compositions were cooled more slowly, but those like this one then tend to crystallise. 3 more of this film's cells were dropped for beginning to crystallise. r²SCAN relaxed the cells to zero pressure, though a cube keeps a shear stress of about 1 GPa, and aged them: it put a vacancy (neutral, and +2) or a proton at each O, or a hydride beside each metal atom, relaxed, undid that and relaxed again, and kept any form that was over 0.04 eV lower with no O–O or metal–metal bond. A wider search can still find lower ones. A sputtered or ALD film isn't made so, and its structure may differ.", "known_errors": "At 34 sites r²SCAN's search was repeated with twice the effort and another seed. Of their 60 forms, 49 kept their energy within 0.05 eV. Seven came out lower, by up to 0.4 eV (about 30% of r²SCAN's gap), and four higher, by up to 0.75. Forms in five compositions were relaxed again in cells eight times as large, in r²SCAN at the lower cutoff and with no new search. Some bare vacancies then gave their electrons to the band, and fell by 0.4 to 1.5 eV (30% of r²SCAN's gap or more), so the small cell can hold forms that a film wouldn't. They were all three neutral ones whose filled level lay within 0.3 eV of the conduction edge, three of 13 from there to 0.7, and seven of nine at +1 within 0.6, but none of 13 deeper forms. With electrons kept at the defect, 39 levels moved by 0.05 eV (root mean square; 4% of that gap), and 81 formation energies by 0.06, but 20 others, in which more than five atoms move over 0.5 Å, by 0.18 (15%). At the same structures, 16 r²SCAN levels differed in VASP by 0.04 eV, and 40 formation energies by 0.07 (root mean squares; 3 and 5% of the gap). From each method's conduction edge, 29 levels lay on average 0.57 eV higher in r²SCAN than in the RPA with G₀W₀'s edge, and 0.40 higher in HSE06 (19 and 14% of G₀W₀'s gap). DD-PBE0's and HISS's differed from the RPA's by 2 and 5% of it (root mean squares), though their gaps are 17% wider. Those tests were made before starts that rearrange the film were added at −1. With about twice the starts, that form's energy then stayed within 0.05 eV at 11 of 16 sites, fell at two, by up to 0.7 eV (about half of r²SCAN's gap), and rose at three, by up to 0.5. In cells eight times as large, 20 forms with two electrons trapped beside one H were relaxed again too. Five of the nine whose filled level lay over r²SCAN's conduction edge or within 0.3 eV of it gave them to the band, but none of 11 deeper ones. With their electrons kept, their levels moved by 0.05 eV (root mean square; 3% of r²SCAN's gap). ", "lab_check": "We found no measured thermodynamic level or formation energy of this defect in an amorphous film, so those and their trends with composition are unchecked. In crystalline ZnO, r²SCAN makes H on an O site a shallow donor, as is observed. Five of hydrogen's harmonic wavenumbers in crystalline ZnO and In₂O₃ were 5.3% from measured ones in r²SCAN (root mean square, with the stretches' anharmonicity taken out), which just misses our bar of 5%. This defect's two were 8% low and 5% high. HSE06's gap of amorphous InGaZnO₄ is 21% under measured ones, and DD-PBE0's and HISS's are 8 to 9% over.", "cell": {"atoms": "In18 Zn54 O81", "side_Å": 12.35, "film's_density_g/cm³": 6.03}, "site": "cell 1, site 94 (In2Zn), an O that was chosen at random, apart from its cell's others", "that_O_in_the_perfect_film": {"its_metals_(and_how_many_O_each_has)": "Zn at 1.92 Å (4 O), In at 2.09 Å (6 O), In at 2.15 Å (5 O)", "Bader_charge_e": -1.3, "electron's_potential_energy_over_the_mean_at_O_eV": 0.61, "atoms_within_3.5_Å_xyz": "O 0.00 0.00 0.00; Zn 1.03 0.17 -1.61; In -0.97 1.52 1.05; In 0.23 -1.29 1.71; Zn -0.82 -2.08 -1.15; O -1.65 -0.48 2.20; O 0.05 -1.15 -2.61; O 0.79 1.45 2.34; O 2.26 -0.97 1.57; Zn 2.39 1.06 1.40; O -0.18 -2.97 0.52; O 1.21 2.10 -1.94; O -2.60 -1.67 -0.44; O -2.95 1.35 0.28; Zn -3.14 0.02 -1.25; O 2.85 -0.77 -1.68; O -0.84 3.36 -0.36"}, "cell's_gap_eV": {"r²SCAN": 0.95, "HSE06": 2.07, "DD-PBE0": 2.78, "HISS": 2.97, "HSE06, relaxed": 2.12}, "calculated_static_permittivity_in_the_correction": 13.3, "charges": [{"charge": "+1", "starting_structures": "24", "hydrogen_is": "H on metal", "hydrogen": [{"nearest_O_Å": 2.728, "its_metals": "Zn at 1.64 Å (3 O), In at 1.95 Å (5 O)", "Bader_charge_e": -0.46}], "from_the_chosen_site_Å": 0.51, "film's_change": {"furthest_move": "In by 1.44 Å", "move_over_0.5_Å": "2 In, 6 O and 4 Zn", "bonds_broken": "3 In–O and 4 Zn–O", "bonds_made": "4 In–O and 3 Zn–O"}, "atoms_within_3.5_Å_xyz": "H 0.00 0.00 0.00; Zn 0.81 -0.22 -1.41; In -1.13 1.10 1.14; Zn 2.15 0.51 1.53; O -1.61 -0.73 2.08; O 0.98 1.68 -1.94; O 0.63 1.14 2.42; O -0.25 -1.43 -2.47; O 1.88 -1.47 1.77; In -0.13 -2.18 2.17; Zn -1.08 -2.65 -1.21; O -1.09 2.93 -0.31; O 2.54 -1.23 -1.58; O -3.12 0.90 0.22; O -0.16 -3.30 0.36; Zn 1.89 2.71 -0.52; O 3.17 1.22 0.05", "H's_wavenumbers_cm⁻¹": [1687, 678, 495], "formation_energy_eV": {"r²SCAN": 2.31, "HSE06": 2.45, "DD-PBE0": 2.76, "HISS": 3.11, "HSE06, relaxed": 2.48}, "of_which_the_images'_correction_in_r²SCAN_eV": 0.13, "to_add_for_a_free_energy_eV": {"note": "Those two gases can't be in equilibrium together. In H₂, water sets a far lower potential for O, which wasn't calculated."}}, {"charge": "0", "starting_structures": "8, of which 8 gave electrons to the conduction band", "no_form": "r²SCAN found none here, and the hybrids weren't tried."}, {"charge": "−1", "starting_structures": "106, of which 86 gave electrons to the conduction band, 2 went to another place or bonding and 3 trapped their charge elsewhere in the film", "hydrogen_is": "H on metal", "hydrogen": [{"nearest_O_Å": 2.671, "its_metals": "Zn at 1.78 Å (3 O), In at 1.87 Å (5 O)", "Bader_charge_e": -0.48}], "trapped_electrons": {"of_the_highest_filled_level": "Zn with 3 O has 17% (and gains 0.53 e), Zn with 3 O has 15% (and gains 0.38 e)", "closest_of_those_metals": "Zn–Zn at 2.33 Å, against 2.70 in the perfect film"}, "from_the_chosen_site_Å": 0.38, "film's_change": {"furthest_move": "O by 1.76 Å", "move_over_0.5_Å": "2 O", "bonds_broken": "3 Zn–O", "bonds_made": "3 Zn–O"}, "atoms_within_3.5_Å_xyz": "H 0.00 0.00 0.00; Zn 0.62 -0.17 -1.66; In -1.01 1.14 1.08; In 0.20 -1.84 1.91; O 0.74 1.04 2.35; O -1.03 -0.91 -2.42; Zn 2.34 0.75 1.38; O 1.31 -1.99 -1.50; O 1.12 1.68 -1.97; O -1.61 -0.91 2.18; Zn -0.72 -2.53 -1.15; O 2.12 -1.31 1.47; O -2.89 0.90 0.18; O -0.86 3.00 -0.41; Zn -2.78 -0.43 -1.54; O -2.55 -2.16 -0.39; O -0.24 -3.42 0.64", "H's_wavenumbers_cm⁻¹": [1533, 766, 593], "trapped_electrons'_Kohn–Sham_level_eV": {"r²SCAN": 0.18, "HSE06": -0.32, "DD-PBE0": -0.97, "HISS": -0.74, "HSE06, relaxed": -0.39}, "formation_energy_eV": {"r²SCAN": 5.31, "HSE06": 5.14, "DD-PBE0": 4.86, "HISS": 5.51, "HSE06, relaxed": 5.1}, "of_which_the_images'_correction_in_r²SCAN_eV": 0.06, "to_add_for_a_free_energy_eV": {"note": "Those two gases can't be in equilibrium together. In H₂, water sets a far lower potential for O, which wasn't calculated."}}], "level_(+1/−1)_from_the_conduction_edge_eV": {"r²SCAN": 1.5, "HSE06": 1.35, "DD-PBE0": 1.05, "HISS": 1.2, "HSE06, relaxed": 1.31}, "stable_charge_at_the_conduction_edge,_before_any_hop": {"r²SCAN": "+1", "HSE06": "+1", "DD-PBE0": "+1", "HISS": "+1", "HSE06, relaxed": "+1"}, "those_methods_agree_on_it": true, "formation_energy_of_this_site's_vacancy_with_no_H,_before_any_settling_elsewhere,_by_charge_eV": {"+2": {"r²SCAN": 2.74, "HSE06": 3.0, "DD-PBE0": 3.64, "HISS": 4.07, "HSE06, relaxed": 3.06}, "0": {"r²SCAN": 3.61, "HSE06": 3.42, "DD-PBE0": 3.45, "HISS": 3.96, "HSE06, relaxed": 3.41}}, "energy_of_filling_it_from_H₂,_for_each_H,_with_electrons_at_the_conduction_edge_eV": {"from charge 0 to +1": {"r²SCAN": -1.3, "HSE06": -0.97, "DD-PBE0": -0.69, "HISS": -0.85, "HSE06, relaxed": -0.93}, "from charge +2 to +1": {"r²SCAN": -0.43, "HSE06": -0.56, "DD-PBE0": -0.88, "HISS": -0.95, "HSE06, relaxed": -0.58}}, "notes": ["At charge +1, the film doesn't go back once the defect is undone, but in r²SCAN stays 0.13 eV over where it began.", "At charge −1, in r²SCAN, the highest filled level lies over the conduction edge or within 0.3 eV of it, so in a larger cell the band may take its electrons."], "note_on_the_runs": "A run of rough relaxations has up to four, with the time of all and the steps of the longest.", "run_times": ["rough r²SCAN relaxations of a search, in our DFT code, 21 runs (153 atoms): 41 to 340 s each on 8 vCPUs (AMD EPYC, Intel Xeon).", "relaxations with a learned potential, and not DFT (153 atoms): 5 s on one shared H100.", "rough r²SCAN relaxations of a search, in our DFT code, 34 runs (153 atoms): 86 to 1,381 s each on 4 vCPUs (AMD EPYC, AMD EPYC 9755, Intel Xeon).", "r²SCAN relaxation and single point, in our DFT code, 4 runs (153 atoms): 185 to 380 s each on 8 vCPUs (AMD EPYC, AMD EPYC 9755, Intel Xeon).", "single points in HSE06, DD-PBE0, HISS, with the search for lower states, in our DFT code, 2 runs (153 atoms): 36 to 59 s each on one H100.", "HSE06 relaxation and single point, in our DFT code, 2 runs (153 atoms): 23 to 31 s each on one H100.", "single points in HSE06, DD-PBE0, HISS, with the search for lower states, in our DFT code, 2 runs (153 atoms): 35 to 46 s each on one H200.", "HSE06 relaxation and single point, in our DFT code, 2 runs (153 atoms): 17 to 18 s each on one H200.", "r²SCAN force constants by finite differences, in our DFT code, 3 runs (153 atoms): 141 to 322 s each on 8 vCPUs (AMD EPYC, AMD EPYC 9755).", "the molecule O₂ in each method, in our DFT code (2 atoms): 72 s on one H200.", "the molecule H₂ in each method, in our DFT code (2 atoms): 55 s on one H200.", "r²SCAN relaxation and single point, in our DFT code (153 atoms): 15 s on one H200.", "single points in r²SCAN, HSE06, DD-PBE0, HISS, with the search for lower states, in our DFT code (153 atoms): 107 s on one H200.", "single points in HSE06, with the search for lower states, in our DFT code (153 atoms): 33 s on one H200."]}